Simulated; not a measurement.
{"subject": "2H-MoS₂ with P on 1.56% of the S sites (5.8×10²⁰ cm⁻³)", "series": ["Dopants on 1.56% of the S sites of 2H-MoS₂ (5.8×10²⁰ cm⁻³)", "P on S in 2H-MoS₂"], "host": {"name": "2H-MoS₂", "space_group": "P6_3/mmc", "conventional_vectors_ang": {"a": [3.173, 0.0, 0.0], "b": [-1.587, 2.748, 0.0], "c": [0.0, 0.0, 12.436]}, "about": "Its lattice was relaxed beforehand in our DFT code, with r²SCAN+rVV10. It's the bulk layered crystal, and not a monolayer. Where the cell has several layers, only one holds a dopant.", "conduction_edge_at": "0.53 of the way from Γ to K", "valence_edge_at": "Γ"}, "cell": {"about": "One neutral dopant in a periodic cell with the undoped lattice, so the dopants form an ordered array, all of them substitutional, with no pairs, clusters or compensating defects. It doesn't show whether so much can be dissolved, or how much of it would be active in a real sample. In particular, one neutral dopant can't form a negative DX centre by taking another's electron.", "formula": "Mo32S63P", "nearest_dopants_apart_ang": 12.4, "vectors_ang": [[0.0, 0.0, -12.436], [6.346, -10.992, 0.0], [-6.346, -10.992, 0.0]]}, "structure": {"method": "r²SCAN+rVV10 in VASP 6.6.1 (our patched build), on a k-mesh of 3×3×3, through Γ, with our own optimiser. PBEsol first relaxed 6 starts with no symmetry in a cell of 72 atoms: the dopant on its site, with its neighbours moved out or in, with a bond broken in either of two ways, and shaken. r²SCAN+rVV10 then relaxed the lowest few there, each with the symmetry that it nearly had, and the best once more with no symmetry and a bond stretched. The lowest, and up to three others that might be lower at this concentration, were then relaxed in this cell. A form with less symmetry is taken only if it's lower by about 0.03 eV. In r²SCAN+rVV10, a dopant whose valence differs from the replaced atom's began with a moment, and unless one is given lost it, or was lower without it. A hybrid's own relaxation, which wasn't run, might trap a carrier that this leaves free.", "site": "S site, beside 3 Mo", "point_group": "3m", "keeps_the_site's_symmetry": true, "dopant's_move_ang": 0.05, "bonds_ang": ["Mo 2.429", "Mo 2.429", "Mo 2.429"], "the_replaced_atom's_bonds_ang": ["Mo 2.405", "Mo 2.405", "Mo 2.405"], "atoms_near_the_dopant_ang": ["P 0.000 0.000 0.000", "Mo 0.000 1.827 1.600", "Mo -1.583 -0.914 1.600", "Mo 1.583 -0.914 1.600", "S 0.000 0.000 3.156", "S -1.583 -2.744 0.042", "S 1.585 2.743 0.042", "S 1.583 -2.744 0.042", "S 3.168 0.001 0.042", "S -1.585 2.743 0.042", "S -3.168 0.001 0.042", "S 0.000 1.829 -3.048", "S -1.584 -0.914 -3.048", "S 1.584 -0.914 -3.048", "Mo 0.000 -3.672 1.593", "Mo 3.180 1.836 1.593", "Mo -3.180 1.836 1.593"]}, "lattice_strain": {"method": "r²SCAN+rVV10 in VASP 6.6.1 (our patched build): the doped cell's stress, less the undoped cell's and corrected for the plane waves' cutoff and the forces left on its atoms, over the host's stiffness. This is the strain that would free the cell, to first order, averaged over the dopant's orientations. It includes the free carriers' own effect. The bands below are at the undoped lattice, and the gap's further change is the undoped host's under this strain, in r²SCAN+rVV10.", "known_error": "Against measured lattices, for 17 dopants in Si, Ge, diamond, GaAs, GaSb and two oxides, the median error in the strain over the dopants' density was 0.25 Å³, or 9%, with every sign right, which passed our check. In those oxides, Nb's in SrTiO₃ was 1% too large, and Sn's in In₂O₃ 37% too small. It has no layered host.", "mean_linear_strain_percent": -0.144, "by_axis_percent": {"across c": 0.142, "along c": -0.716}, "linear_strain_over_the_dopants'_density_ang3": -2.5, "gap's_further_change_eV": -0.041}, "bands": {"method": "Each method is a self-consistent run in VASP 6.6.1 (our patched build) on the structure above, with a Gaussian smearing of 0.08 eV and no spin–orbit coupling. Our own script unfolds its orbitals by projecting them on the host's Bloch states. A doped cell's band edge is where most of the weight of the host's edge state has gone, so the dopant's own states may lie in the gap beyond it. Where the dopant splits degenerate states, an edge or valley is the mean of those that fold onto one k-point of the cell. Changes are from the same cell with no dopant, and an edge's own shift is against the mean potential at the cores of the host's atoms beyond the dopant's neighbours. A share on an atom is that of the weight within all the atoms' spheres. Carriers count as free where over half of their orbital (or 35%, if that gives a whole number of them) lies on the host's few states nearest the edge, or nearly all on its nearest dozen, and the edge itself holds some. Two filled orbitals that share one such state evenly count as one. The plane waves reach 330 eV, with the PAW files Mo_sv, P_GW and S_GW. The undoped host's Fermi surface for that many carriers comes from fine k-meshes of its primitive cell, in the same method, at 0 K, and gives the rigid bands' values. The unfolded band's shift and slope at one pair of k-points then give the values with the dopant, and those with the same carriers in a uniform background in its place. Those points lie away from the array's Bragg planes, on HSE06's surface for the nearest of 0.5, 1, 2 or 3 carriers in the cell. An ordered array also slows an orbital just by mixing in the host's states that it folds nearby, as a random alloy wouldn't. So the slope is divided by that which the same mixture of up to 14 of the nearest would have in the rigid bands. The Fermi level and the edges keep the array's repulsion between those states, except among nearly level ones, whose mean is taken. The optical mass is ne²/ε₀ωp², with ωp unscreened, so a measured plasma edge lies lower by about √ε∞. It has no enhancement by phonons. None of these functionals has the carriers' dynamical screening, which narrows a real doped crystal's gap, and only the hybrid has part of their exchange. The array folds host states near the valence edge onto each other, and the dopant's self-consistent potential mixes them. The scattering potential is the root-mean-square matrix element between those that first become nearly level, about 0.48 eV from the edge and 0.57 Å⁻¹ apart, times the cell's volume. Where a second band is nearly level at the same wavevector, the mean includes the element with it too, which may be zero by symmetry. In the Born approximation the rate of scattering between them goes as its square. It isn't a mobility, and says nothing of scattering between other states. It's left out where the dopant mixes them strongly with further levels.", "known_error": "The masses missed our check against measured plasma energies: for 10 pairs of host and dopant, HSE06's median error was 32%, and the meta-GGAs' 19 to 34%. In HSE06, Mo in In₂O₃ got no mass, and counts as a miss. P in Ge was within 1%, Sn in In₂O₃ about 10% too light, C in GaAs 45% too heavy, and Nb in SrTiO₃ 65% too light. Two labs' masses for Al in ZnO themselves differ by a factor of 1.8. The rise of the absorption edge, or of the Fermi level over the valence edge, missed our check: for 10 donors in oxides and GaN, HSE06's was always above the measured one, by a median of 0.24 eV, or 82%, and the meta-GGAs' by 0.23 to 0.29 eV. It had the right order in 39 of the 41 pairs of one lab's samples that differ by over 0.05 eV. The gap's narrowing by carriers missed our check: for Si in β-Ga₂O₃ and Zn in GaAs, HSE06 gave only about 12% of that inferred from measurements, and the meta-GGAs about 5%. In our tests on F in ZnO and Al in Si, a cutoff of 620 eV with finer grids moved the meta-GGAs' change of gap, Fermi level and mass by at most 1%. For Al in 54 atoms of Si, a finer k-mesh moved HSE06's by 3%, 1% and under 1%. The array's shape matters. For 147 dopants in two shapes of cell, scaled to one concentration, r²SCAN's change of gap differed by a median of 0.012 eV (28% of it), and for one in ten by over 0.04 eV, or more than its own size. Between two shapes of cell, for 120 donors and acceptors in r²SCAN, the dopant's effect on the Fermi level differed by a median of 0.006 eV (2% of its depth), and for one in ten by over 0.04 eV (9%). Its effect on the mass differed by under 4% of the mass for nine in ten. ", "HSE06, a screened hybrid": {"k_mesh": "2×2×2, shifted off Γ", "spin": "It was run without spin.", "outcome": "Each dopant gives 1 free hole to the host's valence band, or 5.8×10²⁰ cm⁻³.", "undoped_gap_eV": 1.489, "gap_change_eV": -0.109, "conduction_edge": {"shift_eV": 0.02, "weight_kept_percent": 98, "on_the_dopant_percent": 0.2}, "valence_edge": {"shift_eV": 0.129, "weight_kept_percent": 95, "on_the_dopant_percent": 2.7}, "next_valleys": [{"band": "conduction", "at": "K", "from_the_edge_when_undoped_eV": -0.001, "change_eV": 0.004}], "free_holes": {"with_the_dopant": {"fermi_level_below_the_valence_edge_eV": 0.313, "fermi_level_below_the_conduction_edge_eV": 1.693, "optical_mass_in_electron_masses": 0.783, "unscreened_plasma_energy_eV": 1.01}, "undoped_in_a_uniform_background": {"gap_change_eV": -0.048, "fermi_level_below_the_valence_edge_eV": 0.356, "optical_mass_in_electron_masses": 0.739, "unscreened_plasma_energy_eV": 1.04}, "undoped_with_rigid_bands": {"fermi_level_below_the_valence_edge_eV": 0.343, "optical_mass_in_electron_masses": 0.764, "optical_mass_by_axis": {"across c": 0.71}, "unscreened_plasma_energy_eV": 1.02, "states_at_the_fermi_level_per_eV_cm3": 2.7e+21}}, "band_at_the_fermi_surface": {"slope_over_the_undoped_band's": 0.98, "with_only_the_seven_nearest_put_down_to_the_array": 0.94, "with_the_array's_own_slowing": 0.8, "weight_kept_percent": 78, "on_the_dopant_percent": 5.9, "mostly_in_its_shell": "p", "on_the_replaced_atom_when_undoped_percent": 0.5}, "scattering_potential_for_holes_eV_ang3": 140.0}, "r²SCAN, a meta-GGA": {"k_mesh": "4×4×4, shifted off Γ", "spin": "It was run without spin.", "outcome": "Each dopant gives 1 free hole to the host's valence band, or 5.8×10²⁰ cm⁻³.", "undoped_gap_eV": 1.03, "gap_change_eV": -0.051, "conduction_edge": {"shift_eV": 0.019, "weight_kept_percent": 98, "on_the_dopant_percent": 0.2}, "valence_edge": {"shift_eV": 0.069, "weight_kept_percent": 96, "on_the_dopant_percent": 2.5}, "next_valleys": [{"band": "conduction", "at": "K", "from_the_edge_when_undoped_eV": 0.064, "change_eV": 0.0}], "free_holes": {"with_the_dopant": {"fermi_level_below_the_valence_edge_eV": 0.285, "fermi_level_below_the_conduction_edge_eV": 1.264, "optical_mass_in_electron_masses": 0.875, "unscreened_plasma_energy_eV": 0.953}, "undoped_in_a_uniform_background": {"gap_change_eV": 0.007, "fermi_level_below_the_valence_edge_eV": 0.32, "optical_mass_in_electron_masses": 0.821, "unscreened_plasma_energy_eV": 0.984}, "undoped_with_rigid_bands": {"fermi_level_below_the_valence_edge_eV": 0.321, "optical_mass_in_electron_masses": 0.818, "optical_mass_by_axis": {"across c": 0.758}, "unscreened_plasma_energy_eV": 0.985, "states_at_the_fermi_level_per_eV_cm3": 2.9e+21}, "rigid_bands'_change_with_spin_orbit_coupling": {"fermi_level's_depth_eV": 0.0, "optical_mass_percent": 0}}, "band_at_the_fermi_surface": {"slope_over_the_undoped_band's": 0.93, "with_only_the_seven_nearest_put_down_to_the_array": 0.9, "with_the_array's_own_slowing": 0.79, "weight_kept_percent": 80, "on_the_dopant_percent": 5.7, "mostly_in_its_shell": "p", "on_the_replaced_atom_when_undoped_percent": 0.5}, "scattering_potential_for_holes_eV_ang3": 110.0}, "TASK, a meta-GGA made for band gaps": {"k_mesh": "4×4×4, shifted off Γ", "spin": "It was run without spin.", "outcome": "Each dopant gives 1 free hole to the host's valence band, or 5.8×10²⁰ cm⁻³.", "undoped_gap_eV": 1.225, "gap_change_eV": -0.062, "conduction_edge": {"shift_eV": 0.015, "weight_kept_percent": 97, "on_the_dopant_percent": 0.2}, "valence_edge": {"shift_eV": 0.077, "weight_kept_percent": 95, "on_the_dopant_percent": 2.6}, "next_valleys": [{"band": "conduction", "at": "K", "from_the_edge_when_undoped_eV": -0.072, "change_eV": 0.005}], "free_holes": {"with_the_dopant": {"fermi_level_below_the_valence_edge_eV": 0.296, "fermi_level_below_the_conduction_edge_eV": 1.46, "optical_mass_in_electron_masses": 0.837, "unscreened_plasma_energy_eV": 0.974}, "undoped_in_a_uniform_background": {"gap_change_eV": 0.005, "fermi_level_below_the_valence_edge_eV": 0.334, "optical_mass_in_electron_masses": 0.787, "unscreened_plasma_energy_eV": 1.0}, "undoped_with_rigid_bands": {"fermi_level_below_the_valence_edge_eV": 0.335, "optical_mass_in_electron_masses": 0.785, "optical_mass_by_axis": {"across c": 0.726, "along c": 0.936}, "unscreened_plasma_energy_eV": 1.01, "states_at_the_fermi_level_per_eV_cm3": 2.8e+21}}, "band_at_the_fermi_surface": {"slope_over_the_undoped_band's": 0.94, "with_only_the_seven_nearest_put_down_to_the_array": 0.91, "with_the_array's_own_slowing": 0.78, "weight_kept_percent": 79, "on_the_dopant_percent": 5.9, "mostly_in_its_shell": "p", "on_the_replaced_atom_when_undoped_percent": 0.5}, "scattering_potential_for_holes_eV_ang3": 120.0, "notes": ["In this method the undoped conduction band has another state 0.07 eV further into the gap than the edge that is followed, and so a narrower gap than is given."]}, "LAK, a meta-GGA made for gaps and bonding": {"k_mesh": "4×4×4, shifted off Γ", "spin": "It was run without spin.", "outcome": "Each dopant gives 1 free hole to the host's valence band, or 5.8×10²⁰ cm⁻³.", "undoped_gap_eV": 1.08, "gap_change_eV": -0.053, "conduction_edge": {"shift_eV": 0.02, "weight_kept_percent": 98, "on_the_dopant_percent": 0.2}, "valence_edge": {"shift_eV": 0.073, "weight_kept_percent": 96, "on_the_dopant_percent": 2.4}, "next_valleys": [{"band": "conduction", "at": "K", "from_the_edge_when_undoped_eV": 0.038, "change_eV": 0.002}], "free_holes": {"with_the_dopant": {"fermi_level_below_the_valence_edge_eV": 0.29, "fermi_level_below_the_conduction_edge_eV": 1.317, "optical_mass_in_electron_masses": 0.857, "unscreened_plasma_energy_eV": 0.963}, "undoped_in_a_uniform_background": {"gap_change_eV": 0.003, "fermi_level_below_the_valence_edge_eV": 0.323, "optical_mass_in_electron_masses": 0.812, "unscreened_plasma_energy_eV": 0.99}, "undoped_with_rigid_bands": {"fermi_level_below_the_valence_edge_eV": 0.324, "optical_mass_in_electron_masses": 0.81, "optical_mass_by_axis": {"across c": 0.758, "along c": 0.939}, "unscreened_plasma_energy_eV": 0.99, "states_at_the_fermi_level_per_eV_cm3": 2.9e+21}}, "band_at_the_fermi_surface": {"slope_over_the_undoped_band's": 0.95, "with_only_the_seven_nearest_put_down_to_the_array": 0.92, "with_the_array's_own_slowing": 0.81, "weight_kept_percent": 81, "on_the_dopant_percent": 5.1, "mostly_in_its_shell": "p", "on_the_replaced_atom_when_undoped_percent": 0.5}, "scattering_potential_for_holes_eV_ang3": 110.0}}, "run_times": ["PBEsol relaxation of a doped cell in VASP, 6 runs (72 atoms): 472 to 1,297 s each on 8 vCPUs (AMD EPYC, Intel Xeon).", "r²SCAN+rVV10 relaxation of a doped cell in VASP, 3 runs (72 to 96 atoms): 1,090 to 2,685 s each on 32 vCPUs (AMD EPYC, Intel Xeon).", "r²SCAN bands of the doped cell in VASP (96 atoms): 1,836 s on 32 vCPUs (AMD EPYC).", "r²SCAN+rVV10 stress of the doped cell in VASP (96 atoms): 1,647 s on 32 vCPUs (AMD EPYC).", "r²SCAN+rVV10 stress of the undoped cell in VASP (96 atoms): 2,568 s on 32 vCPUs (Intel Xeon).", "r²SCAN bands of the undoped cell in VASP (96 atoms): 1,578 s on 32 vCPUs (AMD EPYC).", "r²SCAN bands of the undoped cell with carriers in a uniform background in VASP (96 atoms): 1,029 s on 32 vCPUs (AMD EPYC).", "TASK bands of the doped cell in VASP (96 atoms): 1,851 s on 32 vCPUs (Intel Xeon).", "TASK bands of the undoped cell in VASP (96 atoms): 1,169 s on 32 vCPUs (AMD EPYC).", "TASK bands of the undoped cell with carriers in a uniform background in VASP (96 atoms): 1,034 s on 32 vCPUs (AMD EPYC).", "LAK bands of the doped cell in VASP (96 atoms): 1,260 s on 32 vCPUs (AMD EPYC).", "LAK bands of the undoped cell in VASP (96 atoms): 840 s on 32 vCPUs (AMD EPYC).", "LAK bands of the undoped cell with carriers in a uniform background in VASP (96 atoms): 1,110 s on 32 vCPUs (AMD EPYC).", "HSE06 bands of the doped cell in VASP (96 atoms): 12,625 s on 32 vCPUs (AMD EPYC).", "HSE06 bands of the undoped cell in VASP (96 atoms): 19,301 s on 32 vCPUs (Intel Xeon).", "HSE06 bands of the undoped cell with carriers in a uniform background in VASP (96 atoms): 12,274 s on 32 vCPUs (AMD EPYC)."]}